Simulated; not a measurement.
{"formula": "Sc3WO7", "space_group": "C222_1", "property": "orbital make-up of the electronic states", "method": {"name": "r²SCAN+U (U = 3 eV on W), with Löwdin's projections of the states", "program": "our DFT code", "known_error": "In our tests on eleven compounds of Cr to Ni, VASP's U, which acts on other orbitals than our DFT code's, gave the d states 1 to 9 points more of the valence edge, in one made the lowest empty state another band's, and moved the d states' centre up by up to 0.4 eV and the anion's p down by up to 0.6 in the five where those were compared, while another choice of orbitals often changes a share by 10 to 60% of itself."}, "notes": ["Our DFT code projects the states on free atoms' orbitals, made orthogonal by Löwdin's method, and our own script averages over energy, so counts and shares are approximate.", "A shell's centre is the mean energy of the middle 80% of its filled states, over all its element's atoms, and its marks are the means around their 10% and 90% points. Its count includes its share of the bonds, so a formally empty shell has one too.", "What a shell has below the lowest energy that is counted, as in the 2s bands of N, O and F, is left out, so its count can be short.", "Energies are from the valence-band top, and states are counted down to −12 eV. A shell may have gaps between its marks, so its centre is a mean and needn't be a level. Weight in a distant band can pull a mark far out, and the centre too.", "The U lowers the filled states of the shell that it acts on and raises the empty ones, so these figures depend on its size.", "The shares of the highest filled and the lowest empty state are means over any states that are degenerate with them. Those within 0.3 eV can differ, since a flatter band nearby can outweigh that state.", "The rest of the states lies in shells that aren't named, such as most elements' outer s, or in no orbital, as between the atoms. Most metals' empty p shells aren't projected on, so their neighbours' counts and shares take in part of that weight.", "The d shell of Sc is wide enough to take in part of the neighbours' states, so its weight in the filled states can be too high.", "These states are calculated without spin–orbit coupling, which would split W 5d.", "The remaining notes are on the crystal's structure and ground state.", "The gap in r²SCAN+U may be too narrow, but a U on Mo or W can also open a gap in a crystal that is really a metal.", "The magnetic orders were compared without spin–orbit coupling, which is strong on W, and can change which is lowest.", "r²SCAN+U can choose the wrong magnetic order, or give one to a crystal that really has none.", "A U can give moments to a compound with one d electron that really has none, as it does the metal SrVO₃, and VO₂, whose ions really pair."], "caution": "The crystal's structure or ground state is in some doubt; see the notes after the results.", "values": {"filled_shells": {"Sc 3d": {"electrons_per_atom": 1.1, "centre_eV": -3.98, "lower_mark_eV": -6.2, "upper_mark_eV": -2.3}, "W 5d": {"electrons_per_atom": 3.2, "centre_eV": -5.18, "lower_mark_eV": -7.4, "upper_mark_eV": -0.3}, "O 2p": {"electrons_per_atom": 5.0, "centre_eV": -3.82, "lower_mark_eV": -6.3, "upper_mark_eV": -2.0}}, "shares_within_0.3_eV_of_the_valence_band_top_percent": {"W 5d": 52, "O 2p": 38, "Sc 3d": 5, "the rest": 5}, "shares_within_0.3_eV_of_the_conduction_band_bottom_percent": {"W 5d": 72, "O 2p": 16, "Sc 3d": 10, "the rest": 2}, "shares_of_the_highest_filled_state_percent": {"W 5d": 50, "O 2p": 41, "Sc 3d": 4, "the rest": 5}, "shares_of_the_lowest_empty_state_percent": {"W 5d": 76, "Sc 3d": 13, "O 2p": 10, "the rest": 1}}, "structure": {"cell": {"a": 7.186, "b": 9.994, "c": 7.003}, "sites": [["Sc", "4a", 0.0388, 0, 0], ["Sc", "8c", 0.2306, 0.2637, 0.7556], ["W", "4a", 0.5041, 0, 0], ["O", "4b", 0, 0.1309, 0.25], ["O", "4b", 0, 0.5895, 0.25], ["O", "4b", 0, 0.8606, 0.25], ["O", "8c", 0.1915, 0.3689, 0.0398], ["O", "8c", 0.2111, 0.3769, 0.4696]], "relaxed_in": "r²SCAN+U (U = 3 eV on W)", "starting_structure": "a calculated one from the Alexandria database"}, "ground_state": {"method": "r²SCAN+U", "program": "our DFT code", "energy_above_hull_meV_per_atom": 76, "magnetic_order": "antiferromagnetic", "kind_of_order_is_decided_in_this_method": false}, "notes_on_the_results": {"notes": ["The remaining notes are on the crystal's structure and ground state.", "The lowest calculated mixture of competing phases rests on the fitted energy of W, with which that metal's compounds are usually off by 0.1 eV for each of its atoms, and seldom by over 0.3. Alloys and other metal-rich compounds of W are left out in r²SCAN+U, and one of them might lower the mixture.", "In its magnetic order, a distortion shifts atoms by up to 0.01 Å, which is averaged out in the structure that is given.", "The electrons with a U may settle in several states, and this is the lowest that a search found in this cell.", "A U works against bonds between atoms of Mo or W, and favours moments in their place: in our tests with r²SCAN, it removed the pairs of MoO₂'s measured structure, and took the real La₂Mo₂O₇ from 9 to 67 meV per atom above the hull. Here such atoms have moments and lie near enough to bond, so those moments, the structure and any gap may be false, and the crystal may seem more stable than it is."]}, "run_times": {"this_property": ["Our DFT code, r²SCAN+U single point with density of states (44 atoms, 36 k-points, 441-point k-mesh for the density of states, spin-polarised): 9.2 min on 16 vCPUs (AMD EPYC)."]}}